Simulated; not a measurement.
{"series": "Core levels after adsorption of HNMe2 on α-cristobalite SiO₂(101)", "what_changes": "how the surface is ended", "about": "These values are gathered from the members' own records, and the series may have further members that aren't given here. A pair of members is compared in the methods that have both. The methods disagree on it if two put it in opposite orders, each by more than any stated margin, and it's otherwise too close to tell if one is within that margin. Signs are counted likewise. A percentage is null where the mean size is within the margin. Agreement between methods doesn't show that they're right.", "quantities": [{"quantity": "N 1s binding energy from the clean face's vacuum level, in eV", "methods_and_checks": ["Plane-wave PAW DFT in VASP 6.6.1, as the difference of total energies with and without a core hole, corrected on a surface for the hole's periodic images. Each functional takes the same structure, which r²SCAN+rVV10 in our DFT code relaxed, mostly from a learned potential's proposal. Each element's binding energies are tied to one measured line, so the functionals' agreement on their size shows little, and it's their changes between members that test them. The runs have a frozen core, and on our test molecules r²SCAN's 2p shifts of Al, Si, P and S were on average 6 to 7% larger than all-electron PySCF's, by up to 0.6 eV, and some metals' were off by as large a share or more. A small shift whose initial- and final-state parts nearly cancel can be off by a larger one. A member with unlike atoms of an element gives the sort that its note names. Unless the quantity names an element, that atom can be of another element from one member to the next, as the one that binds comes first. Outside metals each face has its own zero, its vacuum level, so a change of binding energy between faces includes that of their potentials, and spectra wouldn't show it as it stands. Members can differ in their site and coverage, and their own records have the known errors."], "members": [{"member": "α-cristobalite SiO₂(101) with 4.9 F per nm²", "note": "1s of N in HNMe2, bonded to H and 2 C, and to Si of the surface; its sort is unchecked against measurements", "r²SCAN": 406.98, "HSE06": 407.06, "PBEsol": 407.04}, {"member": "α-cristobalite SiO₂(101) with 4.9 single silanols per nm²", "note": "1s of N in HNMe2 (which has no bond to the surface), bonded to H and 2 C; its sort is unchecked against measurements", "r²SCAN": 405.21, "HSE06": 405.25, "PBEsol": 405.29}], "agreement": {"margin": 0.1, "all methods": {"on_each_member's_sign": {"agree": 2, "disagree": 0}, "on_each_pair's_order": {"agree": 1, "disagree": 0}}, "HSE06 against r²SCAN": {"on_each_member's_sign": {"agree": 2, "disagree": 0}, "on_each_pair's_order": {"agree": 1, "disagree": 0}, "mean_difference": 0.06, "mean_absolute_difference_as_percent_of_the_mean_size": 0.0, "mean_absolute_difference_in_changes_between_members_as_percent_of_their_mean_size": 2.3}, "PBEsol against r²SCAN": {"on_each_member's_sign": {"agree": 2, "disagree": 0}, "on_each_pair's_order": {"agree": 1, "disagree": 0}, "mean_difference": 0.07, "mean_absolute_difference_as_percent_of_the_mean_size": 0.0, "mean_absolute_difference_in_changes_between_members_as_percent_of_their_mean_size": 1.1}}}, {"quantity": "shift from free HNMe2's N bonded to H and 2 C, in eV", "methods_and_checks": ["Plane-wave PAW DFT in VASP 6.6.1, as the difference of total energies with and without a core hole, corrected on a surface for the hole's periodic images. Each functional takes the same structure, which r²SCAN+rVV10 in our DFT code relaxed, mostly from a learned potential's proposal. Each element's binding energies are tied to one measured line, so the functionals' agreement on their size shows little, and it's their changes between members that test them. The runs have a frozen core, and on our test molecules r²SCAN's 2p shifts of Al, Si, P and S were on average 6 to 7% larger than all-electron PySCF's, by up to 0.6 eV, and some metals' were off by as large a share or more. A small shift whose initial- and final-state parts nearly cancel can be off by a larger one. A member with unlike atoms of an element gives the sort that its note names. Unless the quantity names an element, that atom can be of another element from one member to the next, as the one that binds comes first. Outside metals each face has its own zero, its vacuum level, so a change of binding energy between faces includes that of their potentials, and spectra wouldn't show it as it stands. Members can differ in their site and coverage, and their own records have the known errors."], "members": [{"member": "α-cristobalite SiO₂(101) with 4.9 F per nm²", "note": "1s of N in HNMe2, bonded to H and 2 C, and to Si of the surface; counted from free HNMe2's N bonded to H and 2 C; its sort is unchecked against measurements", "r²SCAN": 2.12, "HSE06": 2.18, "PBEsol": 2.07}, {"member": "α-cristobalite SiO₂(101) with 4.9 single silanols per nm²", "note": "1s of N in HNMe2 (which has no bond to the surface), bonded to H and 2 C; counted from free HNMe2's N bonded to H and 2 C; its sort is unchecked against measurements", "r²SCAN": 0.35, "HSE06": 0.37, "PBEsol": 0.33}], "agreement": {"margin": 0.1, "all methods": {"on_each_member's_sign": {"agree": 2, "disagree": 0}, "on_each_pair's_order": {"agree": 1, "disagree": 0}}, "HSE06 against r²SCAN": {"on_each_member's_sign": {"agree": 2, "disagree": 0}, "on_each_pair's_order": {"agree": 1, "disagree": 0}, "mean_difference": 0.04, "mean_absolute_difference_as_percent_of_the_mean_size": 3.2, "mean_absolute_difference_in_changes_between_members_as_percent_of_their_mean_size": 2.3}, "PBEsol against r²SCAN": {"on_each_member's_sign": {"agree": 2, "disagree": 0}, "on_each_pair's_order": {"agree": 1, "disagree": 0}, "mean_difference": -0.035, "mean_absolute_difference_as_percent_of_the_mean_size": 2.8, "mean_absolute_difference_in_changes_between_members_as_percent_of_their_mean_size": 1.7}}}, {"quantity": "C 1s binding energy from the clean face's vacuum level, in eV", "methods_and_checks": ["Plane-wave PAW DFT in VASP 6.6.1, as the difference of total energies with and without a core hole, corrected on a surface for the hole's periodic images. Each functional takes the same structure, which r²SCAN+rVV10 in our DFT code relaxed, mostly from a learned potential's proposal. Each element's binding energies are tied to one measured line, so the functionals' agreement on their size shows little, and it's their changes between members that test them. The runs have a frozen core, and on our test molecules r²SCAN's 2p shifts of Al, Si, P and S were on average 6 to 7% larger than all-electron PySCF's, by up to 0.6 eV, and some metals' were off by as large a share or more. A small shift whose initial- and final-state parts nearly cancel can be off by a larger one. A member with unlike atoms of an element gives the sort that its note names. Unless the quantity names an element, that atom can be of another element from one member to the next, as the one that binds comes first. Outside metals each face has its own zero, its vacuum level, so a change of binding energy between faces includes that of their potentials, and spectra wouldn't show it as it stands. Members can differ in their site and coverage, and their own records have the known errors."], "members": [{"member": "α-cristobalite SiO₂(101) with 4.9 F per nm²", "note": "1s of C in HNMe2, bonded to 3 H and N; its sort is unchecked against measurements", "r²SCAN": 292.35, "HSE06": 292.38, "PBEsol": 292.28}, {"member": "α-cristobalite SiO₂(101) with 4.9 single silanols per nm²", "note": "1s of C in HNMe2 (which has no bond to the surface), bonded to 3 H and N; its sort is unchecked against measurements", "r²SCAN": 291.32, "HSE06": 291.34, "PBEsol": 291.28}], "agreement": {"margin": 0.1, "all methods": {"on_each_member's_sign": {"agree": 2, "disagree": 0}, "on_each_pair's_order": {"agree": 1, "disagree": 0}}, "HSE06 against r²SCAN": {"on_each_member's_sign": {"agree": 2, "disagree": 0}, "on_each_pair's_order": {"agree": 1, "disagree": 0}, "mean_difference": 0.025, "mean_absolute_difference_as_percent_of_the_mean_size": 0.0, "mean_absolute_difference_in_changes_between_members_as_percent_of_their_mean_size": 1.0}, "PBEsol against r²SCAN": {"on_each_member's_sign": {"agree": 2, "disagree": 0}, "on_each_pair's_order": {"agree": 1, "disagree": 0}, "mean_difference": -0.055, "mean_absolute_difference_as_percent_of_the_mean_size": 0.0, "mean_absolute_difference_in_changes_between_members_as_percent_of_their_mean_size": 2.9}}}, {"quantity": "shift from free HNMe2's C bonded to 3 H and N, in eV", "methods_and_checks": ["Plane-wave PAW DFT in VASP 6.6.1, as the difference of total energies with and without a core hole, corrected on a surface for the hole's periodic images. Each functional takes the same structure, which r²SCAN+rVV10 in our DFT code relaxed, mostly from a learned potential's proposal. Each element's binding energies are tied to one measured line, so the functionals' agreement on their size shows little, and it's their changes between members that test them. The runs have a frozen core, and on our test molecules r²SCAN's 2p shifts of Al, Si, P and S were on average 6 to 7% larger than all-electron PySCF's, by up to 0.6 eV, and some metals' were off by as large a share or more. A small shift whose initial- and final-state parts nearly cancel can be off by a larger one. A member with unlike atoms of an element gives the sort that its note names. Unless the quantity names an element, that atom can be of another element from one member to the next, as the one that binds comes first. Outside metals each face has its own zero, its vacuum level, so a change of binding energy between faces includes that of their potentials, and spectra wouldn't show it as it stands. Members can differ in their site and coverage, and their own records have the known errors."], "members": [{"member": "α-cristobalite SiO₂(101) with 4.9 F per nm²", "note": "1s of C in HNMe2, bonded to 3 H and N; counted from free HNMe2's C bonded to 3 H and N; its sort is unchecked against measurements", "r²SCAN": 0.94, "HSE06": 0.97, "PBEsol": 0.87}, {"member": "α-cristobalite SiO₂(101) with 4.9 single silanols per nm²", "note": "1s of C in HNMe2 (which has no bond to the surface), bonded to 3 H and N; counted from free HNMe2's C bonded to 3 H and N; its sort is unchecked against measurements", "r²SCAN": -0.08, "HSE06": -0.08, "PBEsol": -0.13}], "agreement": {"margin": 0.1, "all methods": {"on_each_member's_sign": {"agree": 1, "disagree": 0, "too_close_to_tell": 1}, "on_each_pair's_order": {"agree": 1, "disagree": 0}}, "HSE06 against r²SCAN": {"on_each_member's_sign": {"agree": 1, "disagree": 0, "too_close_to_tell": 1}, "on_each_pair's_order": {"agree": 1, "disagree": 0}, "mean_difference": 0.015, "mean_absolute_difference_as_percent_of_the_mean_size": 2.9, "mean_absolute_difference_in_changes_between_members_as_percent_of_their_mean_size": 2.9}, "PBEsol against r²SCAN": {"on_each_member's_sign": {"agree": 1, "disagree": 0, "too_close_to_tell": 1}, "on_each_pair's_order": {"agree": 1, "disagree": 0}, "mean_difference": -0.06, "mean_absolute_difference_as_percent_of_the_mean_size": 11.8, "mean_absolute_difference_in_changes_between_members_as_percent_of_their_mean_size": 2.0}}}]}